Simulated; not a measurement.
{"formula": "Ag7PS6", "space_group": "P2_13", "property": "surface energy and band edges", "of": {"face": "(1 1 0)", "termination": "AgS2, with 2 Ag at 0.16 Å beneath it as cut"}, "method": {"name": "r²SCAN on a slab, with HSE06 for the band edges that are marked so", "program": "dft", "known_error": "In our tests on ten faces, ionisation energies were on average 0.4 eV off in HSE06 and 0.8 in r²SCAN, and up to 1.1 and 1.7 too low (MgO), and seven faces' affinities 0.3 and 0.4 eV off on average, and up to 0.9 and 1.2; the surface energy is untested."}, "notes": ["The band edges are the crystal's own, and leave out the face's states in the gap.", "The cut parts a slightly buckled plane of atoms, and a face that ends in the whole plane can have very different values.", "The slab is bare and stoichiometric. A learned potential (PET-OMat) chose its cut and starting positions, from which r²SCAN relaxed it, with its middle held. A reconstruction may have been missed.", "The remaining notes are on the crystal's structure and ground state.", "r²SCAN puts Cu's and Ag's filled d levels too high, so such a compound's gap is typically 0.6 to 1.1 eV too narrow, and can close."], "caution": "Some of these results are doubtful; see the notes after them.", "structure": {"cell": {"a": 10.433}, "sites": [["Ag", "4a", 0.0983, 0.0983, 0.0983], ["Ag", "12b", 0.016, 0.3499, 0.3226], ["Ag", "12b", 0.0265, 0.762, 0.7608], ["P", "4a", 0.4982, 0.4982, 0.4982], ["S", "4a", 0.2317, 0.2317, 0.2317], ["S", "4a", 0.6132, 0.6132, 0.6132], ["S", "4a", 0.9655, 0.9655, 0.9655], ["S", "12b", 0.1065, 0.6219, 0.1153]], "relaxed_in": "r²SCAN", "starting_structure": "a calculated one from the Materials Project", "slab": {"atoms": 168, "thickness_A": 22.1, "surface_cell": {"a": 10.43, "b": 14.75, "gamma": 90.0}}}, "values": {"surface_energy_J_per_m2": 0.33, "ionisation_energy_eV": 5.63, "electron_affinity_eV": 4.29, "ionisation_energy_hse06_eV": 6.05, "electron_affinity_hse06_eV": 4.08, "gap_at_face_eV": 1.14, "filled_surface_states_above_valence_top_eV": 0.19, "tensile_surface_stress_averaged_over_directions_N_per_m": -0.1, "outer_atoms_move_out_from_slab_middle_A": {"Ag": -0.69, "S": {"least": 0.07, "greatest": 0.27}}}, "ground_state": {"method": "r²SCAN", "program": "dft", "energy_above_hull_meV_per_atom": 0, "magnetic_order": "none"}, "notes_on_the_results": {"notes": ["Relaxing moves Ag atoms by up to 2.6 Å, so the values are of a face that has rearranged, and may no longer end as it was cut.", "The cut breaks 10.4 Ag–S (2.51 to 2.78 Å) bonds per nm², besides 3.9 Ag–Ag (2.95 to 2.99 Å) and 2.6 Ag–S (3.08 Å) contacts, for the two new faces together.", "Another cut of this face, which the learned potential puts about as low or lower, wasn't calculated to the end or failed a check."]}, "run_times": {"this_property": ["The learned potential PET-OMat, first guess at the structure, which DFT may not use (56 atoms): 18 s on 4 vCPUs (AMD EPYC).", "The learned potential PET-OMat, screening and relaxations of candidate slabs, 4 runs: from 3.5 min (at most 128 atoms, 1 face) to 7.0 min (at most 200 atoms, 4 faces) on 16 vCPUs, summing to 19 min.", "r²SCAN relaxation in a fixed cell, 9 runs (4 k-points, cell with vacuum): from 78 s (56 atoms, 6 steps) to 7.4 min (112 atoms, 12 steps) on 16 vCPUs (Intel Xeon), summing to 36 min.", "r²SCAN single point, 16 runs: from 17 s (56 atoms, 4 k-points, cell with vacuum) to 10 min (56 atoms, 176 k-points) on 16 vCPUs, summing to 37 min.", "r²SCAN single point, 3 runs (56 atoms): from 66 s (16 k-points) to 2.1 min (12 k-points) on 4 vCPUs (Intel Xeon), summing to 5.0 min.", "r²SCAN single point with band energies, 5 runs: from 58 s (56 atoms, 3×3×3 k-mesh, bands at 1 k-point) to 18 min (168 atoms, 4 k-points, bands at 12 k-points, cell with vacuum) on 16 vCPUs (Intel Xeon), summing to 37 min.", "r²SCAN single point with band energies (56 atoms, 2×2×2 k-mesh, bands at 1 k-point): 57 s on 4 vCPUs (Intel Xeon).", "HSE06 single point with band energies (56 atoms, 4 k-points, bands at 2 k-points): 1.7 min on 32 vCPUs (Intel Xeon).", "HSE06 single point, 3 runs (cell with vacuum): from 3.9 min (112 atoms, 1 k-point) to 8.8 min (112 atoms, 2 k-points) on 16 vCPUs (Intel Xeon), summing to 17 min.", "Together these used 40 vCPU-hours.", "These runs were for 6 cuts of its faces together."]}}